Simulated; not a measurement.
{"formula": "BaBiBS4", "space_group": "P2_1/m", "property": "relaxed structure and formation energy", "method": {"name": "r²SCAN", "program": "dft", "known_error": "On compounds other than oxides and halides in our tests, it missed measured formation enthalpies by 0.06 eV per atom and volumes by 1.6% on average. Its competing phases and elements may have used any of our builds. Put on one zero, their energies agreed within 0.13 meV per atom in nine of ten, but about one magnetic run in fifty ended in another state."}, "notes": ["A learned potential took the relaxation's first steps, and DFT finished it. No distortion of lower symmetry was looked for, except any that an order of spins or orbitals brings, so the crystal may be unstable against one.", "The values with spin–orbit coupling rest on a further run, with no atom moved. All the others leave it out. In our tests on four compounds of Pb, formation energies lay 0.12 eV per atom below measured enthalpies on average without the coupling, and 0.03 below with it.", "The hull is built from a list of measured and predicted phases of these elements, in the same method. Most of those were relaxed by a learned potential and then loosely by DFT, which in a few left the potential's cell as it was.", "Without spin–orbit coupling, which lowers free atoms of Tl, Pb, Bi and Po, the cohesive energy is too high.", "A label such as S1 counts that element's sites, in the structure's order.", "Without spin–orbit coupling, the gap in r²SCAN of a compound of Pb, Bi or Po can be far wider than the real one, as it is in PbTe and Bi₂Te₃.", "With spin–orbit coupling a gap in r²SCAN is usually too narrow, so it needn't be nearer the real one than the gap without."], "values": {"formation_energy_eV_per_atom": -1.064, "energy_above_hull_meV_per_atom": 45, "cohesive_energy_eV_per_atom": 4.25, "band_gap_eV": 2.06, "gap_is_direct": false, "least_direct_gap_eV": 2.2, "density_g_per_cm3": 4.95, "volume_Å3_per_atom": 23.28, "magnetic_order": "none", "formation_energy_with_spin_orbit_eV_per_atom": -1.016, "band_gap_with_spin_orbit_eV": 1.7, "least_direct_gap_with_spin_orbit_eV": 1.81, "dimensions_of_bonding": 3, "is_polar": false, "nearest_neighbours_Å": {"B–S": 1.92, "Bi–S": 2.69, "Ba–S": 3.19}, "neighbours": {"Ba": "8 S at 3.19 to 3.34 Å", "Bi": "8 S at 2.69 to 3.37 Å [1 more S at 3.82 Å]", "B": "4 S (2 at 1.92 and 2 at 1.96 Å)", "S1": "1 B at 1.96 Å, 3 Bi (1 at 2.69 and 2 at 3.37 Å) and 1 Ba at 3.19 Å", "S2": "1 B at 1.96 Å, 1 Bi at 2.82 Å (B–S–Bi 86°) and 3 Ba (1 at 3.20 and 2 at 3.34 Å)", "S3": "1 B at 1.92 Å, 2 Bi at 2.82 and 3.08 Å and 2 Ba at 3.20 and 3.26 Å"}, "shortest_distances_of_other_pairs_Å": {"Bi–B": 3.33, "Ba–B": 3.73}, "lowest_mixture_of_other_formulas": [{"formula": "BaB2S4", "space_group": "Cc", "share_of_atoms": 0.5, "formation_energy_eV_per_atom": -1.154, "structure_is_from": "the Materials Project"}, {"formula": "BaBi2S4", "space_group": "P-6", "share_of_atoms": 0.5, "formation_energy_eV_per_atom": -1.057, "structure_is_from": "the Materials Project"}], "energy_above_that_mixture_meV_per_atom": 41}, "measured": ["Measured on BaBiBS4 (C2/m): band gap 2.34 eV (experimental value quoted from Geng et al.).", "Measured on BaBiBS4 (C2/m): volume 24.76 Å³/atom (293 K, diffraction)."], "structure": {"cell": {"a": 6.361, "b": 6.455, "c": 8.37, "beta": 108.53}, "sites": [["Ba", "2e", 0.2106, 0.25, 0.4291], ["Bi", "2e", 0.2635, 0.25, 0.9631], ["B", "2e", 0.7123, 0.25, 0.8102], ["S", "2e", 0.8904, 0.25, 0.0485], ["S", "2e", 0.8993, 0.25, 0.6635], ["S", "4f", 0.4798, 0.5119, 0.2347]], "relaxed_in": "r²SCAN", "before_relaxation": {"source": "a calculated one from the Alexandria database", "space_group": "P2_1/m", "cell": {"a": 6.423, "b": 6.472, "c": 8.395, "beta": 108.18}, "sites": [["Ba", "2e", 0.2123, 0.25, 0.429], ["Bi", "2e", 0.262, 0.25, 0.9596], ["B", "2e", 0.7135, 0.25, 0.8112], ["S", "2e", 0.8891, 0.25, 0.0477], ["S", "2e", 0.8993, 0.25, 0.6641], ["S", "4f", 0.4782, 0.5133, 0.2334]]}}, "notes_on_the_results": {"notes": ["Through its 8 S, Ba shares faces with 2 Bi, edges with 4 Ba, 2 Bi and 3 B, and corners with 2 Ba, 4 Bi and 2 B. Through its 8 S, Bi shares faces with 2 Ba, edges with 2 Ba, 4 Bi and 4 B, and corners with 4 Ba and 2 Bi. Through its 4 S, B shares edges with 3 Ba and 4 Bi, and corners with 2 Ba.", "The formation energy is relative to bcc Ba, rhombohedral Bi, α-rhombohedral B and orthorhombic S₈.", "The crystal lies 45 meV per atom above another structure of this formula, a measured one (COD 4316058) in space group C2/m. That structure has a formation energy of −1.109 eV per atom and 25.7 Å³ per atom, and is listed with 14 atoms in its primitive cell. On its own mesh of k-points, that structure's gap is 2.4 eV in r²SCAN.", "No moments survive from a start with parallel spins.", "The band gap is indirect, from the zone-boundary point k = (0.5, 0, −0.5) to a point near k = (0.02, 0.38, −0.47). The least direct gap lies at the zone-boundary point k = (0.5, 0, −0.5). Here k is in the reciprocal axes of the conventional cell."]}, "run_times": {"relaxation_and_ground_state": ["The learned potential PET-MAD, first guess at the structure, which DFT may not use (14 atoms): 16 s on 4 vCPUs (AMD EPYC).", "r²SCAN single point, 3 runs (14 atoms): from 9 s (3×3×3 k-mesh) to 20 s (120 k-points) on 4 vCPUs (AMD EPYC), summing to 41 s.", "r²SCAN relaxation (14 atoms, 30 k-points, 7 steps): 9 s on 16 vCPUs (AMD EPYC).", "r²SCAN single point with band energies, 2 runs (14 atoms, 30 k-points): 9 s (bands at 76 k-points) and 9 s (bands at 69 k-points) on 16 vCPUs (AMD EPYC).", "r²SCAN single point with band energies (14 atoms, 30 k-points, bands at 30 k-points): 16 s on 4 vCPUs (AMD EPYC).", "r²SCAN+SOC single point with band energies, 2 runs (14 atoms, 3×3×3 k-mesh): 11 s (bands at 13 k-points) and 17 s (with a search for the band edges over many further k-points) on 16 vCPUs (AMD EPYC).", "Together these used 20 vCPU-minutes."]}}